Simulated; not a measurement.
{"formula": "GeSb4Te7", "space_group": "P-3m1", "property": "a calculation that gave no result", "of": {"calculation": "full electron–phonon transport", "settings": {"carriers": "electrons"}}, "method": {"name": "An attempt at the Boltzmann equation with all phonons and electron–phonon matrix elements in PBEsol at the structure given", "program": "ABINIT 10.8.3, and our DFT code for HSE06's bands"}, "notes": ["The remaining notes are on the crystal's structure and ground state.", "Without spin–orbit coupling, a narrow gap in r²SCAN+rVV10 of a compound of Sb, Te, Hg or Tl can be too wide as well as too narrow.", "With spin–orbit coupling a gap in r²SCAN+rVV10 is usually too narrow, so it needn't be nearer the real one than the gap without."], "structure": {"cell": {"a": 4.269, "c": 24.073}, "sites": [["Ge", "1a", 0, 0, 0], ["Sb", "2d", "1/3", "2/3", 0.1527], ["Sb", "2d", "1/3", "2/3", 0.4176], ["Te", "1b", 0, 0, 0.5], ["Te", "2c", 0, 0, 0.2233], ["Te", "2d", "1/3", "2/3", 0.6532], ["Te", "2d", "1/3", "2/3", 0.9306]], "relaxed_in": "r²SCAN+rVV10", "starting_structure": "a calculated one from the Materials Project"}, "ground_state": {"method": "r²SCAN+rVV10", "program": "our DFT code", "energy_above_hull_meV_per_atom": 2, "magnetic_order": "none"}, "notes_on_the_results": {"notes": ["It was stopped before it finished."]}, "run_times": {"this_calculation": ["ABINIT, PBEsol search for band valleys with its ground state (12 atoms, bands with spin–orbit coupling): 76 min on 32 vCPUs (Intel Xeon).", "ABINIT, PBEsol DFPT electron–phonon coupling with its ground state and iterative Boltzmann mobilities, unfinished (12 atoms, 32-point q-mesh, bands with spin–orbit coupling): 13 h on 60 vCPUs (AMD EPYC)."]}}